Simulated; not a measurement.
{"formula": "Li2CoGeS4", "space_group": "Pc", "property": "piezoelectric response", "method": {"name": "r²SCAN, from the Berry phases and stresses of strained cells, the Born charges and the vibrations at Γ, at 0 K, with those charges from Berry phases, and with the electronic permittivity in HSE06, in its magnetic order", "program": "dft", "known_error": "In our tests of r²SCAN on three crystals like wurtzite, d₃₃ was 2 to 20% from the measured one, and a soft crystal's coefficients, or those whose electrons' and atoms' parts largely cancel, can be much further off; none of those tests was on a magnet."}, "notes": ["Perturbation theory here doesn't take r²SCAN with spin, so the electronic permittivity, on which k² and g rest in part, is HSE06's. In our tests HSE06's electronic permittivity was 5% below the measured one in MnO, and 7 to 25% below PBEsol+U's in four oxides.", "The coefficients are the independent ones of one domain, in Voigt's notation, with x along a and y in the plane of a and b. e is for a held strain, and d for a free crystal. Both change sign in the inverted crystal.", "The remaining notes are on the crystal's structure and ground state.", "r²SCAN can choose the wrong magnetic order, or give one to a crystal that really has none."], "caution": "The crystal's structure or ground state is in some doubt; see the notes after the results.", "values": {"largest_longitudinal_e_C_per_m2": 0.19, "largest_longitudinal_d_pC_per_N": 3.6, "largest_shear_d_pC_per_N": 5.8, "size_of_hydrostatic_d_pC_per_N": 0.5, "largest_longitudinal_g_mV_m_per_N": 56.4, "largest_thickness_coupling_k2_percent": 0.7, "largest_shear_thickness_coupling_k2_percent": 1.3, "largest_clamped_film_e31f_C_per_m2": 0.19, "largest_harvesting_figure_GPa": 0.56, "e_C_per_m2": {"e11": -0.18, "e12": 0.11, "e13": 0.12, "e15": -0.05, "e24": 0.06, "e26": 0.08, "e31": -0.05, "e32": 0.07, "e33": 0.01, "e35": 0.05}, "d_pC_per_N": {"d11": -3.4, "d12": 1.4, "d13": 2.5, "d15": -2.2, "d24": 2.8, "d26": 5.1, "d31": -1.0, "d32": 1.3, "d33": -0.2, "d35": 2.2}, "elastic_constants_GPa": {"C11": 84.1, "C12": 25.9, "C13": 28.3, "C22": 78.8, "C23": 37.4, "C33": 64.9, "C44": 23.9, "C55": 22.1, "C66": 16.8, "C15": 0.0, "C25": -0.2, "C35": 0.9, "C46": -0.8}}, "structure": {"cell": {"a": 6.215, "b": 6.517, "c": 9.993, "beta": 128.37}, "sites": [["Li", "2a", 0, 0.1587, 0], ["Li", "2a", 0.2518, 0.331, 0.7559], ["Co", "2a", 0.7422, 0.3227, 0.2477], ["Ge", "2a", 0.494, 0.1767, 0.5021], ["S", "2a", 0.1271, 0.1913, 0.4937], ["S", "2a", 0.3919, 0.3198, 0.2673], ["S", "2a", 0.6178, 0.1478, 0.0121], ["S", "2a", 0.8394, 0.3428, 0.7341]], "relaxed_in": "r²SCAN", "starting_structure": "a calculated one from the Materials Cloud three-dimensional crystals database, as copied in the data set Massive Atomic Diversity"}, "ground_state": {"method": "r²SCAN", "program": "dft", "energy_above_hull_meV_per_atom": 0, "magnetic_order": "antiferromagnetic"}, "notes_on_the_results": {"notes": ["The longitudinal e is largest in size along (x, y, z) = (0.99, 0.00, 0.15), at −0.19 C/m². Of that, +0.46 comes from the electrons with the atoms held, and −0.65 from the atoms' shifts.", "A plate's most nearly longitudinal thickness vibration has a coupling k² of up to 0.7%, with the plate's normal along (x, y, z) = (0.99, 0.00, 0.17). Along it, the static permittivity with the cell held is 7.1, and the stiffness against stretching is 83 GPa. A shear thickness vibration's k² is up to 1.3%, with the normal along (x, y, z) = (0.76, 0.44, 0.48). Its motion is along (x, y, z) = (−0.60, 0.62, 0.51), with an e of 0.15 C/m² in size and a stiffness at zero field of 26.6 GPa. The static permittivity along that normal is 7.0.", "In a film that its substrate holds in the plane, the transverse coefficient e₃₁,f, which is the charge on its faces for a stretch in the plane, is up to 0.19 C/m² in size, with the film's normal along (x, y, z) = (0.99, 0.00, 0.13). With that normal, e₃₁,f is +0.19 C/m² for a stretch along (x, y, z) = (−0.13, 0.00, 0.99), against +0.18 for one across that. Of the +0.19, −0.44 comes from the electrons with the atoms held, and +0.63 from the atoms' shifts. The harvesting figure e₃₁,f²/ε is up to 0.56 GPa, with the normal along (x, y, z) = (0.99, 0.00, 0.12), where the film's relative permittivity is 7.2.", "In size, the largest longitudinal d is 3.6 pC/N, along (x, y, z) = (0.99, 0.00, 0.16). The largest voltage coefficient g of a plate with electrodes on its faces, which is d over the free crystal's permittivity, both along its normal, is 56.4 mV m/N, along (x, y, z) = (0.99, 0.00, 0.15). The largest shear coefficient of any cut is 5.8 pC/N in size, with the field along b, and the shear in a plane that contains the field. The hydrostatic coefficient, which is the polarisation that an equal pressure on all sides gives, is 0.5 pC/N in size.", "For comparison, the crystal was relaxed again and calculated wholly in PBEsol, with a U of 3.32 eV on Co. Its volume there is 1.3% smaller. Its gap on the k-mesh is then 1.74 eV. That gives a largest longitudinal e of 0.21 C/m² and d of 4.7 pC/N. That relaxation, and any run in PBEsol with phonons or Berry phases, count in this record's times, but not in its values.", "The remaining notes are on the crystal's structure and ground state.", "Without a U, the gap in r²SCAN of a compound with moments on an open d shell can be several times too narrow."]}, "run_times": {"this_property": ["r²SCAN finite-difference Γ-point phonons with their ground state (32 atoms, 24 k-points, spin-polarised): 15 min on 16 vCPUs (AMD EPYC).", "r²SCAN single point with Berry-phase polarisation, 58 runs (32 atoms, spin-polarised): from 20 s to 57 s (both of those: 45 k-points) on 16 vCPUs (AMD EPYC), summing to 44 min.", "HSE06 single point (32 atoms, 12 k-points, spin-polarised): 99 s on 16 vCPUs (AMD EPYC).", "HSE06 DFPT permittivity and Born charges with their ground state (32 atoms, 12 k-points, further k-points of its own for the field's response, spin-polarised): 14 min on 32 vCPUs (AMD EPYC).", "PBEsol+U single point, 2 runs (32 atoms, 18 k-points, spin-polarised): 28 to 44 s each on 4 vCPUs (Intel Xeon).", "PBEsol+U single point (32 atoms, 60 k-points, spin-polarised): 21 s on 16 vCPUs (AMD EPYC).", "PBEsol+U search for the lowest filling of the orbitals (32 atoms, 9 k-points, spin-polarised, light settings): 80 s on 4 vCPUs (Intel Xeon).", "PBEsol+U relaxation (32 atoms, 18 k-points, spin-polarised, 5 steps): 15 s on 16 vCPUs (AMD EPYC).", "PBEsol+U single point with band energies, 3 runs (32 atoms, 60 k-points, spin-polarised): from 33 s (bands at 20 k-points) to 61 s (bands at 66 k-points) on 16 vCPUs (AMD EPYC), summing to 2.4 min.", "PBEsol+U DFPT Γ-point phonons, permittivity and Born charges with their ground state (32 atoms, 32 k-points, further k-points of its own for the field's response, spin-polarised): 4.7 min on 16 vCPUs (AMD EPYC).", "PBEsol+U single point with Berry-phase polarisation, 9 runs (32 atoms, 80 k-points, spin-polarised): 27 to 47 s each on 16 vCPUs (AMD EPYC), summing to 5.6 min.", "Together these used 28 vCPU-hours."]}}